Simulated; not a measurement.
{"formula": "C9H9CrNO7", "space_group": "Cc", "property": "orbital make-up of the electronic states", "method": {"name": "r²SCAN+rVV10, with Löwdin's projections of the states", "program": "our DFT code", "known_error": "In our tests on 61 crystals, our DFT code and VASP agreed within 0.05 eV on a centre and 1 point on a share nine times in ten, but another choice of orbitals often changes a share by 10 to 60% of itself, and typically moves a centre by 0.1 eV, or by 0.3 for an early metal's d and 0.7 for a metal's p."}, "notes": ["Our DFT code projects the states on free atoms' orbitals, made orthogonal by Löwdin's method, and our own script averages over energy, so counts and shares are approximate.", "A shell's centre is the mean energy of the middle 80% of its filled states, over all its element's atoms, and its marks are the means around their 10% and 90% points. Its count includes its share of the bonds, so a formally empty shell has one too.", "Energies are from the valence-band top, and states are counted down to −12 eV. A shell may have gaps between its marks, so its centre is a mean and needn't be a level. Weight in a distant band can pull a mark far out, and the centre too.", "The shares of the highest filled and the lowest empty state are means over any states that are degenerate with them. Those within 0.3 eV can differ, since a flatter band nearby can outweigh that state.", "The rest of the states lies in shells that aren't named, such as most elements' outer s, or in no orbital, as between the atoms. Most metals' empty p shells aren't projected on, so their neighbours' counts and shares take in part of that weight.", "The remaining notes are on the crystal's structure and ground state.", "In a crystal of molecules, the gap in r²SCAN+rVV10 was typically 35 to 45% narrower than by G₀W₀ in our tests."], "caution": "Some of these results are doubtful; see the notes after them.", "values": {"filled_shells": {"N 2p": {"electrons_per_atom": 4.0, "centre_eV": -5.76, "lower_mark_eV": -9.1, "upper_mark_eV": -2.8}, "H 1s": {"electrons_per_atom": 0.6, "centre_eV": -5.71, "lower_mark_eV": -10.2, "upper_mark_eV": -3.0}, "Cr 3d": {"electrons_per_atom": 5.4, "centre_eV": -1.62, "lower_mark_eV": -6.1, "upper_mark_eV": 0.0}, "C 2p": {"electrons_per_atom": 2.3, "centre_eV": -5.67, "lower_mark_eV": -8.4, "upper_mark_eV": -3.0}, "O 2p": {"electrons_per_atom": 4.4, "centre_eV": -5.85, "lower_mark_eV": -8.9, "upper_mark_eV": -2.1}}, "shares_within_0.3_eV_of_the_valence_band_top_percent": {"Cr 3d": 62, "O 2p": 22, "C 2p": 14, "the rest": 1}, "shares_within_0.3_eV_of_the_conduction_band_bottom_percent": {"C 2p": 53, "O 2p": 24, "Cr 3d": 8, "N 2p": 4, "H 1s": 2, "the rest": 9}, "shares_of_the_highest_filled_state_percent": {"Cr 3d": 64, "O 2p": 21, "C 2p": 12, "H 1s": 1, "the rest": 1}, "shares_of_the_lowest_empty_state_percent": {"C 2p": 52, "O 2p": 24, "Cr 3d": 8, "H 1s": 3, "N 2p": 3, "the rest": 10}}, "structure": {"cell": {"a": 12.717, "b": 15.052, "c": 6.683, "beta": 115.96}, "sites": [["N", "4a", -0.0022, 0.088, 0.0001], ["H", "4a", 0.0252, 0.3888, 0.7869], ["H", "4a", 0.022, 0.036, 0.1087], ["H", "4a", 0.053, 0.4111, 0.5556], ["H", "4a", 0.0864, 0.1909, 0.9245], ["H", "4a", 0.1498, 0.1569, 0.2055], ["H", "4a", 0.3374, 0.0717, 0.813], ["H", "4a", 0.3842, -0.0027, 0.0413], ["H", "4a", 0.4631, 0.439, 0.3453], ["H", "4a", 0.478, 0.187, 0.0608], ["Cr", "4a", 0.3636, 0.3342, 0.5403], ["C", "4a", 0.106, 0.1334, 0.0345], ["C", "4a", 0.1879, 0.0746, 0.9852], ["C", "4a", 0.2512, 0.2666, 0.5697], ["C", "4a", 0.2688, 0.4354, 0.4933], ["C", "4a", 0.2904, 0.3158, 0.2276], ["C", "4a", 0.3758, 0.0673, 0.9945], ["C", "4a", 0.4284, 0.3616, 0.8441], ["C", "4a", 0.4518, 0.228, 0.5957], ["C", "4a", 0.4895, 0.1168, 0.1067], ["O", "4a", 0.1591, 0.0055, 0.8811], ["O", "4a", 0.1817, 0.2217, 0.5869], ["O", "4a", 0.2078, 0.4948, 0.4707], ["O", "4a", 0.2409, 0.3073, 0.0387], ["O", "4a", 0.2941, 0.1094, 0.0641], ["O", "4a", 0.4602, 0.3803, 0.0287], ["O", "4a", 0.4997, 0.1609, 0.634]], "relaxed_in": "r²SCAN+rVV10", "starting_structure": "a measured one from the Crystallography Open Database"}, "ground_state": {"method": "r²SCAN+rVV10", "program": "our DFT code", "energy_above_hull_meV_per_atom": 318, "magnetic_order": "none"}, "notes_on_the_results": {"notes": ["What a shell has below the lowest energy that is counted, as in the 2s bands of N, O and F, is left out, so its count can be short. That limit may run through a band here, so the marks and centres of H 1s may depend on it.", "The remaining notes are on the crystal's structure and ground state.", "Its volume ends 6% smaller than in the measured structure from which it began. The calculation leaves out thermal and zero-point expansion."]}, "run_times": {"this_property": ["Our DFT code, r²SCAN+rVV10 single point with density of states (54 atoms, 36 k-points, 324-point k-mesh for the density of states): 3.9 min on 16 vCPUs (Intel Xeon)."]}}